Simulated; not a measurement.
{"step": "CHCHCHCCHCO* + O* → CCHCHCCHCO* + OH*", "face": "Ir(111)", "about": "Part of a network of reactions for the thermal atomic layer deposition of Ir on itself. The slab was cut from the crystal at rev-vdW-DF2's lattice (a = 3.859 Å), and is 11.1 Å thick, with its lowest 67% of atoms held. In rev-vdW-DF2's tests of this slab with Cl, CO and an adatom, a finer k-mesh than the energies' moved an energy of adsorption by up to 0.02 eV (1.0%), a wider cell (where the site was the same) by 0.05 eV (2.3%), and more held layers by 0.06 eV (2.9%), where the percentages are of those energies' mean size.", "method": "Plane-wave PAW DFT in our DFT code. rev-vdW-DF2 made the structures and vibrations, from starts that learned potentials proposed, and r²SCAN+rVV10, optB88-vdW and RPBE are single points on those structures. optB88-vdW is close kin to rev-vdW-DF2, so their agreement shows little, and RPBE has no dispersion, so it binds large fragments too weakly. A star marks what is adsorbed. Each fragment is alone in its cell on a clean face, where a film that grows is crowded and rough. Energies are electronic, with no zero-point energy unless they say so. The slab is Ir96, with its lowest 64 atoms held, in a cell of 1.03 nm² by 27.5 Å, with a dipole correction. Its k-mesh is 2×2 shifted for structures and 3×3 shifted for energies, which are extrapolated from a Gaussian smearing of 0.2 eV. Each energy had a search for lower electronic states. rev-vdW-DF2's also tested for a magnet, and the other methods have spin only where it found one. Wavenumbers are with the slab held still, so by the reduced mass the stretch of a bond to one of its atoms is too low, by up to about half where that atom is much the lighter. Reactants and products are each at their lowest found, and apart, from runs that aren't among those timed here. Atoms count as bonded within 1.22 times the sum of their covalent radii plus 0.1 Å, and hollows of different stacking aren't told apart.", "search": "The learned potential PET-MAD began 18 scans and 40 guesses with the bonds half made, and refined the lowest, which it also tried at 24 other places. Another learned potential climbed from 32 copies of the lowest tops. DFT tried 4 of the lowest paths, and a lower one may exist. Moves between sites and conformers are taken to be faster than the step. One calculator jumped between all these structures, which is the likely cause of any warning on its trajectory's energy.", "known_errors": ["Against 15 barriers of small molecules on Ru, Rh, Ir and NiAl, derived from measurements (three are those of functionals that match molecular beams, one of them RPBE), the mean absolute error was 0.41 eV (46% of the mean size) in rev-vdW-DF2, 0.50 (55%) in r²SCAN+rVV10, 0.35 (39%) in optB88-vdW and 0.16 (18%) in RPBE. On average rev-vdW-DF2 put the 7 from the gas 0.56 eV (77%) too low, the 5 splittings on the surface 0.29 eV (31%) too low and the 3 recombinations 0.28 eV (22%) too high. In rev-vdW-DF2, 29 differences between them of over 0.2 eV (0.87 on average) were 58% off, and 86% had the right sign. So rev-vdW-DF2 missed our pass mark (0.2 eV and 25%, with differences under 50% off and 85% right in sign). RPBE met it. Trends between faces are barely tested. No measured case had a halogen, a precursor or a large ligand, or was on Mo or a silicide.", "A random 162 steps were searched again on PET-MAD alone, about three times as hard and from another seed. In rev-vdW-DF2 its top was over 0.1 eV lower (about 14% of a typical barrier) in 24, and that much higher in 11. Only 10 of the lower ones were converged saddles that lead to the products, and those were at most 0.5 eV lower.", "As a test of the program alone, VASP made r²SCAN+rVV10 single points on the same structures for 1099 steps of smaller fragments without spin. Its barriers differed from our DFT code's by a mean 0.004 eV (0.6% of their mean size), and by at most 0.03."], "outcome": "The top is a saddle that was converged on DFT's forces, with a negative curvature along its mode. DFT relaxations from its two sides gave the structures before and after it. Those could stop at 0.05 eV/Å, so either may be a shelf and no true minimum.", "top_above_the_reactants_eV": {"rev-vdW-DF2": 1.7, "r²SCAN+rVV10": 1.93, "optB88-vdW": 1.75, "RPBE": 1.56, "range": "0.37 eV, 21% of their mean size (0.23 eV without RPBE)"}, "reaction_energy_eV": {"rev-vdW-DF2": 0.29, "r²SCAN+rVV10": 0.4, "optB88-vdW": 0.3, "RPBE": 0.06, "range": "0.34 eV, 130% of their mean size (0.11 eV without RPBE)", "signs": "agree"}, "rates": {"about": "By transition-state theory, at kT/h over the highest in free energy of the top and the two sides, with no tunnelling, diffusion or count of equivalent paths. Where two fragments meet, a constant is per site, and is to be multiplied by both coverages. The adsorbate's atoms vibrate harmonically on a rigid slab, with imaginary modes and those under 50 cm⁻¹ raised to that, which understates the entropy of what is loosely bound.", "°C": [200, 300, 400], "forward": {"rev-vdW-DF2_zero_point_change_to_the_top_eV": -0.17, "rev-vdW-DF2_prefactor_over_the_top_at_300_°C_per_s": "5.2e+13", "log10_rate_constant_per_s": {"rev-vdW-DF2": [-2.7, 0.2, 2.3], "r²SCAN+rVV10": [-5.1, -1.7, 0.6], "optB88-vdW": [-3.2, -0.2, 2.0], "RPBE": [-1.1, 1.5, 3.4], "range": [4.0, 3.2, 2.8], "range_without_RPBE": [2.4, 1.9, 1.7]}}, "backward": {"rev-vdW-DF2_zero_point_change_to_the_top_eV": -0.16, "rev-vdW-DF2_prefactor_over_the_top_at_300_°C_per_s": "6.1e+12", "log10_rate_constant_per_s": {"rev-vdW-DF2": [-0.6, 1.8, 3.4], "r²SCAN+rVV10": [-1.8, 0.8, 2.6], "optB88-vdW": [-1.0, 1.4, 3.2], "RPBE": [-1.5, 1.1, 2.8], "range": [1.2, 1.0, 0.8], "range_without_RPBE": [1.2, 1.0, 0.8]}}}, "in_rev-vdW-DF2": {"apart": {"CHCHCHCCHCO*": "C to 2 Ir (×3); C to 1 Ir (×3); O to 1 Ir", "O*": "O to 3 Ir", "CCHCHCCHCO*": "C to 3 Ir (×2); C to 1 Ir (×4)", "OH*": "O to 2 Ir"}, "along_the_path": {"before": {"eV_against_the_top_on_the_structures_mesh": -1.16, "parting_C1–H2_Å": 1.1, "forming_H2–O12_Å": 2.5, "bonded": "C to 2 Ir (×2); C to 1 Ir (×4); O to 3 Ir"}, "top": {"eV_against_the_top_on_the_structures_mesh": 0.0, "parting_C1–H2_Å": 1.38, "forming_H2–O12_Å": 1.3, "bonded": "C to 3 Ir (×2); C to 1 Ir (×4); O to 2 Ir"}, "after": {"eV_against_the_top_on_the_structures_mesh": -1.29, "parting_C1–H2_Å": 2.81, "forming_H2–O12_Å": 0.98, "bonded": "C to 3 Ir (×2); C to 1 Ir (×4); O to 1 Ir"}}, "at_the_top": {"bonds_to_the_slab_Å": {"C1–Ir(s)": [2.04, 2.12, 2.21], "C3–Ir(s)": [2.17], "C5–Ir(s)": [2.19], "C7–Ir(s)": [2.02, 2.31, 2.44], "C8–Ir(s)": [2.16], "C10–Ir(s)": [2.07], "O12–Ir(s)": [2.05, 2.2]}, "own_bonds_Å": {"C1–H2": 1.38, "C1–C3": 1.46, "C3–C5": 1.49, "C5–C7": 1.47, "C7–C8": 1.43, "C8–C10": 1.51, "C10–O11": 1.21}, "bader_charge_e": -1.28, "bader_charges_e": {"C1": -0.47, "C3": -0.05, "C5": -0.06, "C7": -0.2, "C8": -0.09, "C10": 0.88, "O11": -1.06, "O12": -0.84}, "work_function_eV": {"clean": 5.75, "with_it": 5.27}, "d_band_centre_of_the_bonded_atoms_when_clean_eV": -2.13, "largest_move_of_a_slab_atom_Å": 0.14, "wavenumbers_cm-1": "1647i 67 152 223 242 252 290 336 373 409 442 450 457 480 512 532 580 597 703 835 889 899 909 919 958 1041 1078 1130 1223 1255 1339 1370 1675 3013 3026 3052", "structure_Å": "C1 0.00 0.00 1.44; H2 -0.72 -1.06 1.95; C3 0.75 1.07 2.10; H4 1.49 0.88 2.88; C5 -0.04 2.34 2.12; H6 0.13 3.04 2.94; C7 -1.40 2.09 1.64; C8 -2.68 2.53 2.12; H9 -2.74 3.25 2.95; C10 -3.78 1.51 2.06; O11 -4.47 1.20 3.00; O12 -1.36 -2.11 1.55; Ir(s) -1.32 0.78 0.09; Ir(s) 0.19 -1.61 0.07; Ir(s) 1.55 0.82 0.09; Ir(s) 0.16 3.20 0.12; Ir(s) -2.66 3.21 0.07; Ir(s) -4.02 0.82 0.12; Ir(s) -2.66 -1.58 0.06"}}, "run_times": ["a search for a fragment's poses with the learned potential PET-MAD (107 atoms): 780 s on 16 vCPUs (AMD EPYC).", "a search for a step's saddles with the learned potential PET-MAD (108 atoms): 2,430 s on 16 vCPUs (AMD EPYC).", "rev-vdW-DF2 search for a saddle and its ends in our DFT code, with the learned potential PET-MAD choosing the steps, 2 runs (108 atoms): 1,260 to 1,839 s each on 16 vCPUs (AMD EPYC).", "rev-vdW-DF2 relaxation of a slab in our DFT code (96 atoms): 58 s on 16 vCPUs (AMD EPYC).", "rev-vdW-DF2 single point on a slab in our DFT code, with a search for lower electronic states, 3 runs (96 to 108 atoms): 30 to 511 s each on 16 vCPUs (AMD EPYC).", "r²SCAN+rVV10 single point on a slab in our DFT code, with a search for lower electronic states, 2 runs (96 to 108 atoms): 206 to 293 s each on 16 vCPUs (AMD EPYC).", "optB88-vdW single point on a slab in our DFT code, with a search for lower electronic states, 2 runs (96 to 108 atoms): 52 to 87 s each on 16 vCPUs (AMD EPYC).", "RPBE single point on a slab in our DFT code, with a search for lower electronic states, 2 runs (96 to 108 atoms): 39 to 98 s each on 16 vCPUs (AMD EPYC).", "searches for saddles and their ends with a learned potential, and not DFT (108 atoms): 17 s on one shared H100.", "rev-vdW-DF2 force constants of an adsorbate by finite differences in our DFT code, 2 runs (108 atoms): 876 to 1,263 s each on 16 vCPUs (AMD EPYC)."]}